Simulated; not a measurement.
{"formula": "Ru(CO)6(BF4)2", "space_group": "I4/m", "property": "band gap under pressure", "method": {"name": "r²SCAN+rVV10, from cells of slightly less and more volume with the shape and atoms relaxed, at 0 K", "program": "dft", "known_error": "In our tests of r²SCAN on nine mostly stiff crystals without moments, the gap's dE/d ln V was on average 1.0 eV from the measured one and its dE/dP 7 meV per GPa, though a soft crystal's error per GPa can be many times that."}, "notes": ["Its molecules, chains or layers are only weakly bound to one another, so the modulus, and any slope per GPa, is rough.", "The remaining notes are on the crystal's structure and ground state.", "In a crystal of molecules, the gap in r²SCAN+rVV10 was typically 35 to 45% narrower than by G₀W₀ in our tests."], "caution": "Some of these results are doubtful; see the notes after them.", "structure": {"cell": {"a": 7.291, "c": 10.818}, "sites": [["Ru", "2a", 0, 0, 0], ["B", "4d", 0, 0.5, 0.25], ["C", "4e", 0, 0, 0.1855], ["C", "8h", 0.1502, 0.2299, 0], ["O", "4e", 0, 0, 0.2892], ["O", "8h", 0.2354, 0.358, 0], ["F", "16i", 0.0851, 0.6322, 0.1755]], "relaxed_in": "r²SCAN+rVV10", "starting_structure": "a calculated one from the Materials Cloud three-dimensional crystals database, as copied in the data set Massive Atomic Diversity"}, "values": {"gap_slope_with_pressure_meV_per_GPa": 35.1, "gap_slope_with_log_volume_eV": -0.64, "least_direct_gap_slope_with_log_volume_eV": -0.65, "hydrostatic_bulk_modulus_GPa": 18.1}, "ground_state": {"method": "r²SCAN+rVV10", "program": "dft", "energy_above_hull_meV_per_atom": 47, "band_gap_eV": 5.75, "magnetic_order": "none"}, "notes_on_the_results": {"notes": ["With 2% less and more volume (steps of 0.02 in ln V), and the shape and atoms relaxed, the pressure changes by +0.39 and −0.33 GPa, which is a bulk modulus of 18.1 GPa. Each 1% of volume changes a by 0.39% and c by 0.22%.", "The r²SCAN+rVV10 gap changes by +11 meV when squeezed and by −15 meV when stretched, so dE/d ln V is −0.64 eV and dE/dP is 35.1 meV per GPa.", "The least direct gap changes by +11 meV when squeezed and by −15 meV when stretched, so its dE/d ln V is −0.65 eV and its dE/dP is 35.7 meV per GPa.", "A slope of under 1 eV in the volume is within the method's error, so even its sign is unsure."]}, "run_times": {"this_property": ["r²SCAN+rVV10 relaxation in a fixed cell, 7 runs (23 atoms, 5×5×5 k-mesh): from 9 s (1 step) to 19 s (4 steps) on 16 vCPUs (Intel Xeon), summing to 97 s.", "r²SCAN+rVV10 single point with band energies, 2 runs (23 atoms, 4×4×4 k-mesh, bands at 16 k-points): 5 to 6 s each on 16 vCPUs (Intel Xeon).", "r²SCAN+rVV10 single point with band energies (23 atoms, 3×3×3 k-mesh, bands at 16 k-points): 15 s on 4 vCPUs (Intel Xeon).", "Together these used 30 vCPU-minutes."]}}